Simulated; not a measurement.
{"step": "SiClF* → SiF* + Cl*", "face": "PtSi(011)", "about": "Part of a network of reactions for the thermal atomic layer deposition of PtSi on itself. The slab was cut from the crystal at rev-vdW-DF2's lattice (a = 5.657, b = 3.626, c = 5.967 Å), and is 8.2 Å thick, with its lowest 50% of atoms held and Si outermost. In rev-vdW-DF2 it had the lowest surface energy of 37 endings of 9 low-index faces that aren't polar, each in its smallest cell, at chemical potentials midway between those of the film's equilibria with its two neighbouring solids. In rev-vdW-DF2's tests of this slab with Cl, CO and an adatom, a finer k-mesh than the energies' moved an energy of adsorption by up to 0.02 eV (1.4%), and more held layers by 0.11 eV (9.7%), where the percentages are of those energies' mean size.", "method": "Plane-wave PAW DFT in our DFT code. rev-vdW-DF2 made the structures and vibrations, from starts that learned potentials proposed, and r²SCAN+rVV10, optB88-vdW and RPBE are single points on those structures. optB88-vdW is close kin to rev-vdW-DF2, so their agreement shows little, and RPBE has no dispersion, so it binds large fragments too weakly. A star marks what is adsorbed. Each fragment is alone in its cell on a clean face, where a film that grows is crowded and rough. Energies are electronic, with no zero-point energy unless they say so. The slab is Pt48Si48, with its lowest 48 atoms held, in a cell of 1.58 nm² by 25 Å, with a dipole correction. Its k-mesh is 2×2 shifted for structures and 2×2 shifted for energies, which are extrapolated from a Gaussian smearing of 0.2 eV. Each energy had a search for lower electronic states. rev-vdW-DF2's also tested for a magnet, and the other methods have spin only where it found one. Wavenumbers are with the slab held still, so by the reduced mass the stretch of a bond to one of its atoms is too low, by up to about half where that atom is much the lighter. Reactants and products are each at their lowest found, and apart, from runs that aren't among those timed here. Atoms count as bonded within 1.22 times the sum of their covalent radii plus 0.1 Å, and hollows of different stacking aren't told apart.", "search": "The learned potential PET-MAD began 18 scans and 40 guesses with the bonds half made, and refined the lowest, which it also tried at 24 other places. Another learned potential climbed from 32 copies of the lowest tops. DFT tried 4 of the lowest paths, and a lower one may exist. Moves between sites and conformers are taken to be faster than the step. One calculator jumped between all these structures, which is the likely cause of any warning on its trajectory's energy.", "known_errors": ["Against 15 barriers of small molecules on Ru, Rh, Ir and NiAl, derived from measurements (three are those of functionals that match molecular beams, one of them RPBE), the mean absolute error was 0.41 eV (46% of the mean size) in rev-vdW-DF2, 0.50 (55%) in r²SCAN+rVV10, 0.35 (39%) in optB88-vdW and 0.16 (18%) in RPBE. On average rev-vdW-DF2 put the 7 from the gas 0.56 eV (77%) too low, the 5 splittings on the surface 0.29 eV (31%) too low and the 3 recombinations 0.28 eV (22%) too high. In rev-vdW-DF2, 29 differences between them of over 0.2 eV (0.87 on average) were 58% off, and 86% had the right sign. So rev-vdW-DF2 missed our pass mark (0.2 eV and 25%, with differences under 50% off and 85% right in sign). RPBE met it. Trends between faces are barely tested. No measured case had a halogen, a precursor or a large ligand, or was on Mo or a silicide.", "A random 162 steps were searched again on PET-MAD alone, about three times as hard and from another seed. In rev-vdW-DF2 its top was over 0.1 eV lower (about 14% of a typical barrier) in 24, and that much higher in 11. Only 10 of the lower ones were converged saddles that lead to the products, and those were at most 0.5 eV lower.", "As a test of the program alone, VASP made r²SCAN+rVV10 single points on the same structures for 1099 steps of smaller fragments without spin. Its barriers differed from our DFT code's by a mean 0.004 eV (0.6% of their mean size), and by at most 0.03."], "outcome": "The top is a saddle that was converged on DFT's forces, with a negative curvature along its mode. DFT relaxations from its two sides gave the structures before and after it. Those could stop at 0.05 eV/Å, so either may be a shelf and no true minimum.", "top_above_the_reactants_eV": {"rev-vdW-DF2": 0.43, "r²SCAN+rVV10": 0.5, "optB88-vdW": 0.47, "RPBE": 0.49, "range": "0.07 eV, 15% of their mean size (0.07 eV without RPBE)"}, "reaction_energy_eV": {"rev-vdW-DF2": -0.38, "r²SCAN+rVV10": -0.48, "optB88-vdW": -0.33, "RPBE": -0.38, "range": "0.15 eV, 38% of their mean size (0.15 eV without RPBE)", "signs": "agree"}, "rates": {"about": "By transition-state theory, at kT/h over the highest in free energy of the top and the two sides, with no tunnelling, diffusion or count of equivalent paths. Where two fragments meet, a constant is per site, and is to be multiplied by both coverages. The adsorbate's atoms vibrate harmonically on a rigid slab, with imaginary modes and those under 50 cm⁻¹ raised to that, which understates the entropy of what is loosely bound.", "°C": [200, 300, 400], "forward": {"rev-vdW-DF2_zero_point_change_to_the_top_eV": -0.02, "rev-vdW-DF2_prefactor_over_the_top_at_300_°C_per_s": "2.2e+12", "log10_rate_constant_per_s": {"rev-vdW-DF2": [7.9, 8.7, 9.3], "r²SCAN+rVV10": [7.2, 8.1, 8.8], "optB88-vdW": [7.5, 8.4, 9.0], "RPBE": [7.3, 8.2, 8.8], "range": [0.7, 0.6, 0.5], "range_without_RPBE": [0.7, 0.6, 0.5]}}, "backward": {"rev-vdW-DF2_zero_point_change_to_the_top_eV": -0.01, "rev-vdW-DF2_prefactor_over_the_top_at_300_°C_per_s": "2.2e+12", "log10_rate_constant_per_s": {"rev-vdW-DF2": [3.8, 5.3, 6.4], "r²SCAN+rVV10": [2.1, 3.9, 5.2], "optB88-vdW": [3.9, 5.4, 6.5], "RPBE": [3.1, 4.8, 5.9], "range": [1.8, 1.5, 1.3], "range_without_RPBE": [1.8, 1.5, 1.3]}}}, "in_rev-vdW-DF2": {"apart": {"SiClF*": "Si to 2 Pt and 1 Si", "Cl*": "Cl to 1 Si", "SiF*": "Si to 2 Pt and 1 Si"}, "along_the_path": {"before": {"eV_against_the_top_on_the_structures_mesh": -0.43, "parting_Si2–Cl3_Å": 2.09, "bonded": "Si to 2 Pt and 1 Si"}, "top": {"eV_against_the_top_on_the_structures_mesh": 0.0, "parting_Si2–Cl3_Å": 2.46, "bonded": "Si to 2 Pt and 1 Si; Cl to 1 Si"}, "after": {"eV_against_the_top_on_the_structures_mesh": -0.84, "parting_Si2–Cl3_Å": 4.06, "bonded": "Si to 2 Pt and 1 Si; Cl to 1 Si"}}, "at_the_top": {"bonds_to_the_slab_Å": {"Si2–Si(s)": [2.4], "Si2–Pt(s)": [2.44, 2.7], "Cl3–Si(s)": [2.38]}, "own_bonds_Å": {"F1–Si2": 1.61, "Si2–Cl3": 2.46}, "bader_charge_e": -0.02, "bader_charges_e": {"F1": -0.85, "Si2": 1.46, "Cl3": -0.63}, "work_function_eV": {"clean": 5.07, "with_it": 5.19}, "d_band_centre_of_the_bonded_atoms_when_clean_eV": -3.4, "largest_move_of_a_slab_atom_Å": 0.39, "wavenumbers_cm-1": "103i 86 109 138 165 185 273 315 812", "structure_Å": "F1 0.00 0.00 2.50; Si2 -0.20 0.57 1.00; Cl3 -0.41 2.84 1.94; Pt(s) -0.45 1.84 -1.37; Pt(s) 1.52 -0.15 -0.58; Si(s) -2.36 0.58 -0.02; Si(s) -1.17 3.85 -0.08"}}, "run_times": ["a search for a fragment's poses with the learned potential PET-MAD (99 atoms): 400 s on 16 vCPUs (AMD EPYC).", "a search for a step's saddles with the learned potential PET-MAD (99 atoms): 431 s on 16 vCPUs (AMD EPYC).", "rev-vdW-DF2 search for a saddle and its ends in our DFT code, with the learned potential PET-MAD choosing the steps, 2 runs (99 atoms): 446 to 1,289 s each on 16 vCPUs (AMD EPYC, Intel Xeon).", "rev-vdW-DF2 relaxation of a slab in our DFT code (96 atoms): 43 s on 16 vCPUs (AMD EPYC).", "rev-vdW-DF2 single point on a slab in our DFT code, with a search for lower electronic states, 3 runs (96 to 99 atoms): 25 to 295 s each on 16 vCPUs (AMD EPYC).", "r²SCAN+rVV10 single point on a slab in our DFT code, with a search for lower electronic states, 2 runs (96 to 99 atoms): 137 to 232 s each on 16 vCPUs (AMD EPYC, Intel Xeon).", "optB88-vdW single point on a slab in our DFT code, with a search for lower electronic states, 2 runs (96 to 99 atoms): 42 to 47 s each on 16 vCPUs (AMD EPYC).", "RPBE single point on a slab in our DFT code, with a search for lower electronic states, 2 runs (96 to 99 atoms): 25 to 30 s each on 16 vCPUs (AMD EPYC).", "searches for saddles and their ends with a learned potential, and not DFT (99 atoms): 23 s on one shared H100.", "rev-vdW-DF2 force constants of an adsorbate by finite differences in our DFT code (99 atoms): 696 s on 16 vCPUs (Intel Xeon)."]}